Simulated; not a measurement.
{"property": "migration barrier of a dopant or an impurity", "host": "GaN", "host_structure": "wurtzite", "guest": "In", "defect": "interstitial In", "charge": 1, "unpaired_electrons": 0, "choice_of_charge": "A rough first look in r²SCAN tried the charges +3 and +1. This one was taken as the lowest of those over part of the gap. It needn't be the stable one at a given Fermi level.", "definition": "The highest point of the lowest path that was found on which the guest can travel without end in at least one direction, counted from the defect's lowest form (a form is a relaxed local minimum), at a fixed charge and spin. As for diffusion in equilibrium, the path needn't pass through that form, though a guest that starts there has to get out of it first. The guest may take a host atom's site while that atom stays beside it (within 3.3 Å for the lowest form, unless the path has a lower one, and about 4.7 Å on the way, or 0.3 Å more in the larger cell). It leaves out the energy to form the defect, and any trapping at others.", "method": "Plane-wave PAW DFT in our DFT code, on the host's r²SCAN lattice, with the supercell fixed and all atoms free. Forms were relaxed from many starts and joined by climbing-image elastic bands, in r²SCAN at 420 eV, in 96 sites with one mean-value k-point. The search then went on from its low forms and hops in 300 sites with one mean-value k-point. In all it took 187 relaxations and 162 bands in r²SCAN. r²SCAN's barrier is from single points on the deciding structures, at 520 eV with 2×2×2 k-points. HSE06's adds to each of those the change from r²SCAN to HSE06 in the 96-site cell, where both relaxed the forms and the bands. HSE06 had no search of its own. The barrier has no spin polarisation. Single points at 420 eV, with the searches' k-points, then tested the lowest form and the highest saddle against r²SCAN's triplet and, if that lay under 2.5 eV above, against a start with opposite spins. Warnings about magnetism can come from those. A charged cell has a uniform background, and no correction, which would nearly cancel in a barrier. There is no zero-point, thermal, spin–orbit or added dispersion term.", "known_errors": "Against measured barriers of interstitials, r²SCAN missed 13 in covalent semiconductors, mostly silicon, by 0.11 eV on average (at worst 0.75 too low); 5 of H, Li and He in TiO₂, SnO₂ and In₂O₃ by 0.42 eV on average (at worst 1.15 too low); and 10 loosely measured ones, most in nitrides, by 0.43 eV on average (at worst 1.15 too low). HSE06 did about as well. None was of a halogen or in HfO₂, ZrO₂ or Al₂O₃, and a measured barrier can include trapping or be along a harder direction. The search can miss a lower form or path. A second one, with other random starts and twice the effort, moved 3 of 97 barriers by over 0.1 eV. VASP, on the same structures, came within 0.02 eV of 18 r²SCAN barriers of closed-shell defects in hosts with a gap, on average, and 0.11 at worst.", "doubts": ["Some of these results are doubtful; see the notes after them."], "migration_barrier_eV": {"r2SCAN": 1.53, "HSE06": 1.52}, "r2SCAN_barrier_is_for_travel": "within the (0 0 1) plane", "directions": {"about": "These are r²SCAN's as relaxed, and those by extent count from form A. Directions and planes are in the conventional cell, and stand for their equivalents, which together may span more dimensions than one path does. All but the lowest had a lighter search, and so are upper bounds.", "r2SCAN_barriers_by_extent_of_travel_eV": {"within the (0 0 1) plane": 1.53, "in all three dimensions": 2.4}, "if_it_never_rests_on_a_host_site": {"r2SCAN_barrier_eV": 0.37, "from_a_form_whose_r2SCAN_energy_is_eV": 1.16, "which_is": "In between the sites. Nearest to the guest are 1 N at 2.07 Å, 2 N at 2.33 Å and 3 Ga at 2.34 to 2.53 Å."}}, "path": {"about": "Structures and energies here are r²SCAN's as relaxed, before the final single points, and energies count from form A. A letter stands for all of a form's copies by symmetry, and a hop may be taken either way. Up to five of the lowest forms are listed, with those on the path. Other atoms than those named may lie well off their sites.", "forms": {"A": {"r2SCAN_energy_eV": 0.0, "is": "In on a site of Ga, with a displaced Ga atom 2.6 Å from it. Nearest to the guest are 4 N at 2.07 to 2.26 Å."}, "B": {"r2SCAN_energy_eV": 0.15, "is": "In on a site of Ga, with a displaced Ga atom 2.8 Å from it. Nearest to the guest are 4 N at 2.07 to 2.17 Å."}, "C": {"r2SCAN_energy_eV": 0.42, "is": "In 0.4 Å from a site of Ga, with a displaced Ga atom 2.5 Å from it. Nearest to the guest are 4 N at 2.05 to 2.20 Å and 1 Ga at 2.55 Å."}, "D": {"r2SCAN_energy_eV": 0.73, "is": "In on a site of Ga, with a displaced Ga atom 2.9 Å from it. Nearest to the guest are 4 N at 2.09 to 2.18 Å."}, "E": {"r2SCAN_energy_eV": 0.76, "is": "In on a site of Ga, with a displaced Ga atom 3.4 Å from it. Nearest to the guest are 4 N at 2.11 to 2.13 Å."}, "F": {"r2SCAN_energy_eV": 1.01, "is": "In on a site of Ga, with a displaced Ga atom 2.7 Å from it. Nearest to the guest are 4 N at 2.05 to 2.18 Å."}, "G": {"r2SCAN_energy_eV": 1.16, "is": "In between the sites. Nearest to the guest are 1 N at 2.07 Å, 2 N at 2.33 Å and 3 Ga at 2.34 to 2.53 Å."}, "H": {"r2SCAN_energy_eV": 1.32, "is": "In 1.0 Å from a site of Ga, with a displaced Ga atom 2.3 Å from it. Nearest to the guest are 2 N at 2.05 to 2.14 Å and 1 Ga at 2.28 Å."}, "I": {"r2SCAN_energy_eV": 1.35, "is": "In 0.7 Å from a site of Ga, with a displaced Ga atom 2.3 Å from it. Nearest to the guest are 2 N at 2.06 to 2.07 Å and 1 Ga at 2.31 Å."}}, "hops": [{"hop": 1, "between": ["E", "A"], "largest_moves": "Ga by 2.8 Å", "r2SCAN_energies_along_it_eV": [0.76, 0.8, 1.0, 0.89, 0.69, 0.28, 0.0]}, {"hop": 2, "between": ["B", "E"], "largest_moves": "N by 1.5 Å and Ga by 1.2 Å", "r2SCAN_energies_along_it_eV": [0.15, 0.38, 0.79, 1.09, 0.91, 0.81, 0.76]}, {"hop": 3, "between": ["B", "I"], "largest_moves": "Ga by 1.1 Å and In by 0.6 Å", "r2SCAN_energies_along_it_eV": [0.15, 0.42, 0.9, 1.39, 1.46, 1.35]}, {"hop": 4, "between": ["H", "I"], "largest_moves": "Ga by 0.8 Å", "r2SCAN_energies_along_it_eV": [1.32, 1.38, 1.4, 1.38, 1.35]}, {"hop": 5, "between": ["G", "H"], "largest_moves": "In by 1.1 Å", "r2SCAN_energies_along_it_eV": [1.16, 1.28, 1.4, 1.33, 1.32]}, {"hop": 6, "between": ["G", "G"], "largest_moves": "In by 1.2 Å, N by 1.0 Å and N by 1.0 Å", "r2SCAN_energies_along_it_eV": [1.16, 1.4, 1.53, 1.41, 1.16], "is_the_highest": true}], "a_sequence_of_hops_that_repeats": [1, 2, 3, 4, 5, 6, 5, 4, 3, 2, 1], "at_the_highest_saddle": "Nearest to the guest are 2 N at 2.11 Å, 1 N at 2.38 Å and 3 Ga at 2.45 to 2.49 Å."}, "r2SCAN_as_relaxed_by_sites_in_the_supercell_eV": {"96": 1.44, "300": 1.53, "96, for the larger cell's form and saddle": 1.44}, "structures": {"about": "The cells are the host's r²SCAN ones. The atoms are those within 4.5 Å of the guest, in Å from it, as r²SCAN relaxed them. The saddle needn't lie beside the lowest form.", "space_group": "P6_3mc (186)", "conventional_cell_ang": [[3.183, 0.0, 0.0], [-1.591, 2.757, 0.0], [0.0, 0.0, 5.183]], "supercell_ang": [[0.0, 0.0, 15.55], [15.915, 0.0, 0.0], [-7.957, 13.783, 0.0]], "lowest_form": ["In 0.00 0.00 0.00", "N -1.74 0.97 -0.57", "N 0.02 -2.04 -0.59", "N 1.67 1.07 -0.77", "N 0.11 -0.05 2.26", "Ga 1.99 -0.79 1.46", "N 0.00 -0.05 -3.11", "Ga -1.61 0.90 -2.51", "Ga 0.02 -1.92 -2.53", "Ga -1.59 2.76 0.13", "Ga 3.18 -0.07 -0.37", "Ga -3.21 -0.04 0.13", "Ga 1.64 2.76 0.11", "Ga 1.60 0.94 -2.66", "Ga -1.57 -2.84 0.12", "Ga -1.57 0.89 2.76", "Ga 1.65 -2.87 0.00", "Ga -0.03 -1.94 2.85", "Ga 1.60 1.07 3.04", "N 0.02 3.65 -0.50", "N -3.15 -1.88 -0.50", "N -1.55 2.71 2.09", "N -3.14 -0.05 2.09", "N 1.63 2.73 2.09", "N -1.56 -2.81 2.09", "N 1.68 -2.74 2.12", "N 3.27 -2.01 -0.70", "N 3.19 -0.09 2.74", "Ga 0.03 3.64 -2.47", "Ga -3.16 -1.89 -2.46", "N -1.57 2.73 -3.11", "N -3.18 -0.06 -3.11", "N 3.22 -0.06 -3.12", "N -1.58 -2.82 -3.11"], "highest_saddle": ["In 0.00 0.00 0.00", "N -0.34 1.60 1.33", "N 1.21 -1.09 1.33", "N -1.94 -1.12 0.80", "Ga 1.21 -1.16 -1.78", "Ga -0.40 1.63 -1.79", "Ga 1.42 0.82 1.87", "N 1.36 0.78 -2.16", "Ga -2.03 -1.17 -1.28", "Ga -0.40 -2.16 1.62", "Ga -2.07 0.74 1.62", "N -0.46 -2.14 -1.99", "N -2.09 0.68 -1.98", "N 2.81 1.62 0.80", "Ga 2.81 1.62 -1.20", "Ga 2.83 -2.07 1.49", "Ga -0.38 3.49 1.49", "N -0.38 -3.89 0.78", "N 2.84 -2.09 -1.88", "N -3.56 1.62 0.79", "N -0.39 3.50 -1.88", "N 1.27 0.74 3.71", "Ga -0.39 -3.91 -1.18", "Ga -3.58 1.62 -1.18", "N -0.42 -2.09 3.53", "N -2.02 0.68 3.53", "Ga 1.29 0.74 -4.05", "Ga -3.57 -2.06 1.43", "Ga 1.23 -1.18 4.07", "Ga -0.41 1.66 4.07", "Ga -0.44 -2.11 -3.92", "Ga -2.05 0.67 -3.92"]}, "notes_on_the_results": {"doubts": ["In r²SCAN a form with the displaced host atom further from the guest, or the host further rearranged, lies up to 0.2 eV below the lowest compact form. It isn't the zero here, so the barrier may be too low by that much, or the defect may break up before it travels."]}, "warnings_in_any_run_including_those_set_aside": {"cutoff_below_recommended": "The cutoff of 420 eV is below the recommended 500 eV.", "barrier_in_doubt": "The path is highest at an end point, so it has no barrier, to the accuracy of force_tolerance.", "neb_end_point": "The first end point is at least 1.289 eV higher than another geometry on the same side of the energy maximum, so the barrier from this end point is underestimated.", "lost_moment": "An atom or the cell lost its initial magnetic moment."}, "run_times": ["a first look at one charge, with several r²SCAN relaxations side by side, in our DFT code (97 atoms): 172 s on 16 vCPUs (AMD EPYC).", "a stretch of the search, which is many r²SCAN relaxations and elastic bands, in our DFT code, 8 runs (97 to 301 atoms): 693 to 7,347 s each on 16 vCPUs (AMD EPYC).", "r²SCAN single point, in our DFT code, 2 runs (97 atoms): 22 to 26 s each on 16 vCPUs (AMD EPYC, Intel Xeon).", "r²SCAN single point, at the higher cutoff and on the finer mesh, in our DFT code, 4 runs (301 atoms): 341 to 415 s each on 16 vCPUs (AMD EPYC).", "relaxations in r²SCAN and then in HSE06, in our DFT code, 2 runs (97 atoms): 127 to 150 s each on 16 vCPUs (AMD EPYC).", "elastic bands in r²SCAN and then in HSE06, with their ends' relaxations, in our DFT code, 2 runs (97 atoms): 432 to 527 s each on 16 vCPUs (AMD EPYC).", "HSE06 single point, in our DFT code (97 atoms): 67 s on 16 vCPUs (AMD EPYC).", "r²SCAN single points that test a closed shell against spin-polarised states, in our DFT code (301 atoms): 845 s on 16 vCPUs (AMD EPYC).", "r²SCAN and HSE06 single points that test a closed shell against spin-polarised states, in our DFT code, 2 runs (97 atoms): 378 to 420 s each on 16 vCPUs (AMD EPYC)."]}